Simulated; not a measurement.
{"formula": "Ca2CoZnN", "space_group": "P4/mmm", "property": "orbital make-up of the electronic states", "method": {"name": "r²SCAN, with Löwdin's projections of the states", "program": "our DFT code", "known_error": "In our tests on 61 crystals, our DFT code and VASP agreed within 0.05 eV on a centre and 1 point on a share nine times in ten, but another choice of orbitals often changes a share by 10 to 60% of itself, and typically moves a centre by 0.1 eV, or by 0.3 for an early metal's d and 0.7 for a metal's p."}, "notes": ["Our DFT code projects the states on free atoms' orbitals, made orthogonal by Löwdin's method, and our own script averages over energy, so counts and shares are approximate.", "A shell's centre is the mean energy of the middle 80% of its filled states, over all its element's atoms, and its marks are the means around their 10% and 90% points. Its count includes its share of the bonds, so a formally empty shell has one too.", "What a shell has below the lowest energy that is counted, as in the 2s bands of N, O and F, is left out, so its count can be short.", "In our tests against measurement (in arXiv:1505.05245 and arXiv:2007.11150), r²SCAN put the d states of Zn and Cd 1.6 to 3.2 eV too high.", "Energies are from the Fermi level, and states are counted down to −12 eV, or −17 for Zn 3d. A shell may have gaps between its marks, so its centre is a mean and needn't be a level. Weight in a distant band can pull a mark far out, and the centre too.", "Densities of states are of both spins, and are converged to about 5%, except beside narrow peaks and in dips. Those at the Fermi level are averaged over about 0.1 eV, so beside a steep edge they take in its tail.", "The rest of the states lies in shells that aren't named, such as most elements' outer s, or in no orbital, as between the atoms. Most metals' empty p shells aren't projected on, so their neighbours' counts and shares take in part of that weight.", "The empty d shell of Ca is projected on for the shares, and not for the counts.", "The d shell of Ca is wide enough to take in part of the neighbours' states, so its weight at the Fermi level can be too high.", "The remaining notes are on the crystal's structure and ground state.", "r²SCAN can give a metal moments that are too large, or that the real one lacks, and can choose the wrong order.", "r²SCAN puts the magnetic metals Cr, Fe and Co too low in energy beside many of their compounds, so this crystal's energy above the hull may be too high."], "values": {"filled_shells": {"Co 3d": {"electrons_per_atom": 7.7, "centre_eV": -2.4, "lower_mark_eV": -5.2, "upper_mark_eV": -1.0}, "Zn 3d": {"electrons_per_atom": 10.0, "centre_eV": -7.49, "lower_mark_eV": -7.6, "upper_mark_eV": -7.4}, "N 2p": {"electrons_per_atom": 4.5, "centre_eV": -4.47, "lower_mark_eV": -6.4, "upper_mark_eV": -2.3}}, "states_at_the_fermi_level_per_eV_per_atom": 0.51, "mean_states_per_eV_per_atom_in_ranges_from_the_fermi_level": {"−1.5 to 0 eV": 0.54, "−0.3 to 0 eV": 0.45, "0 to 0.3 eV": 0.45, "0 to 1.5 eV": 0.62}, "shares_at_the_fermi_level_percent": {"Ca 3d": 33, "Co 3d": 26, "N 2p": 6, "the rest": 35}, "states_at_the_fermi_level_per_eV_per_atom_of_its_element": {"Ca 3d": 0.43, "Co 3d": 0.66, "Zn 3d": 0.005, "N 2p": 0.15}}, "structure": {"cell": {"a": 5.023, "c": 3.554}, "sites": [["Ca", "2e", 0, 0.5, 0.5], ["Co", "1a", 0, 0, 0], ["Zn", "1c", 0.5, 0.5, 0], ["N", "1b", 0, 0, 0.5]], "relaxed_in": "r²SCAN", "starting_structure": "a calculated one from the Alexandria database"}, "ground_state": {"method": "r²SCAN", "program": "our DFT code", "energy_above_hull_meV_per_atom": 111, "magnetic_order": "antiferromagnetic"}, "notes_on_the_results": {"notes": ["Within 1.5 eV of the Fermi level the density of states, per eV and atom and averaged over about 0.1 eV, is highest (1.20) at −1.20 eV. It stays above half of that from −1.33 to −0.88 eV. Within 1.5 eV of the Fermi level it is lowest (0.16) at the lower end of that range."]}, "run_times": {"this_property": ["Our DFT code, r²SCAN single point with density of states, 2 runs (10 atoms, 245 k-points, 1,690-point k-mesh for the density of states, spin-polarised): 21 s each on 16 vCPUs (AMD EPYC).", "Of these, the runs added for the analysis of the shells (methods run: r²SCAN) used 5.6 vCPU-minutes.", "Of these, the runs added for the analysis of the Fermi level (methods run: r²SCAN) used 5.6 vCPU-minutes.", "A calculation may also rest on runs that weren't added for it."]}}